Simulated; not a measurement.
{"material": "amorphous HfAl₂O₅", "defect": "interstitial Ag", "method": "These results are calculated by density functional theory, in the hybrid HSE06 unless a key names another functional. The film is modelled by 6 periodic cells, with no surface, which were chosen from 8 for a low energy and a wide gap. First the learned potential PET-MAD-S 1.6 quenched them from the melt at about 70 K/ps, with springs to keep hot anions from pairing. r²SCAN then aged each by keeping whichever of over 100 local disturbances lowered it, and r²SCAN+rVV10 relaxed it to zero stress. Plain r²SCAN then relaxed its atoms once more. Each site is a random hollow of a cell. The film only relaxes about the defect, and isn't melted or annealed with it, so an impurity that was there during growth may be bonded otherwise. The search can move the defect by a bond or more, and to another place at each charge. Our plane-wave PAW DFT code relaxed each charge at fixed volume and spin, first in r²SCAN (500 eV) from distorted starts and from the neighbouring charges' structures, and then in HSE06 (450 eV) from the best of those, at the k-point (¼, ¼, ¼), with Γ too for the band edges. Spin–orbit coupling and zero-point motion are left out. Charged cells have Kumagai and Oba's correction, and vertical levels that of Gake et al., both in our own code, with the film's dielectric constants from perturbation theory in r²SCAN, at Γ in one to three of its cells.", "known_error": "In our tests, mostly on vacancies, H and main-group guests in oxides and nitrides, a site's thermodynamic level in HSE06 moved by 0.05 eV in VASP at the same structures (root mean square), by 0.2 in a cell four times as large, and by 0.2 with 60% more starts, which moved a mean of six sites by 0.1. Most hardly moved, and a few by 1 eV or more. Those starts moved HSE06's vertical levels by 0.4 eV, and formation energies in both HSE06 and r²SCAN by 0.2, apart from two sites in Si₃N₄. Where we compared them, HSE06's gaps of such cells lay from about 1.5 eV under measured ones (SiO₂ and AlN) to about 1 over (Nb₂O₅), so whether a level near an edge is in a real film's gap isn't settled.", "check_against_measurements": "In HSE06, eleven vertical levels in amorphous oxides were 0.9 eV from measured absorption, photoemission and detrapping energies (root mean square), which misses our bar of 0.6, though an absorption also has the attraction that these leave out. The error in a change was 1.2 eV, against 2.1 for predicting none. HSE06's thermodynamic levels in two silicate glasses failed against redox potentials in melts: under 80% of pairs were in order, and changes were worse than predicting none. A melt compensates each charge and these cells don't, and the errors follow the defect's charge, by about 1 eV for each unit.", "definitions": "A level is the Fermi level at which two relaxed charges are equal in energy, whatever barrier lies between them. A vertical level keeps the atoms of its first charge, and has no attraction between electron and hole. Each method's edges are its own highest filled and lowest empty levels of the same cell with nothing added. They can be tail states, and they and the film's own traps can lie on the miscoordinated atoms that a fast quench leaves. U is the level at which a charge gains an electron less that at which it loses one. It is given only at sites where every carrier is on or beside the defect, and the spin on the Ag changes in both steps with no bond between anions made or broken, so its mean needn't be the difference of the mean levels. A carrier counts as spread if under about half of it lies in a sphere of 15 atoms' volume. So small a cell can't hold a shallow, hydrogen-like state. A state with no unpaired electron is spin-restricted. Each method has its own state of each charge, which is the lowest that it found, except that one with a spread carrier has to be 0.7 eV lower to count, and one with a carrier trapped elsewhere 0.5 eV. Charges that weren't tried can be lower, as the film itself can trap further carriers. A bond is any contact within 0.45 Å of the covalent radii's sum that no third atom bridges at over 80°. Formation energies have the Fermi level at the method's own valence edge, and exchange atoms with fcc Ag. They leave out what the glass itself gained, where undoing the defect shows a gain. If the Ag held all the change, its formal valence would be the charge. An atom's spin or share is that in its Voronoi cell.", "charges_tried": ["+3", "+2", "+1", "0", "−1"], "site": "5 of 6", "place_angstrom": [0.27, 0.77, 8.86], "the_host_cells_atoms_by_number_of_bonds_in_r2scan": {"Al": {"4": 15, "5": 12, "6": 1}, "Hf": {"5": 1, "6": 10, "7": 3}, "O": {"2": 6, "3": 56, "4": 8}}, "structure_before_relaxing_made_from_the_r2scan_host": {"lattice_angstrom": [[10.618, 0.159, -0.004], [0.159, 11.308, 0.23], [-0.005, 0.229, 10.898]], "positions_angstrom": {"Al1": [0.99, 9.96, 5.15], "Al2": [2.52, 11.26, 3.13], "Al3": [4.6, 9.72, 4.42], "Al4": [9.24, 10.96, 9.61], "Al5": [4.25, 2.27, 3.97], "Al6": [3.45, 5.4, 7.94], "Al7": [0.37, 10.29, 1.71], "Al8": [7.95, 9.86, 1.03], "Al9": [1.33, 5.86, 6.26], "Al10": [2.02, 4.98, 10.68], "Al11": [8.77, 0.58, 6.3], "Al12": [4.76, 6.37, 10.6], "Al13": [8.96, 1.45, 0.62], "Al14": [5.3, 5.09, 2.77], "Al15": [1.32, 0.73, 10.4], "Al16": [6.18, 1.04, 2.01], "Al17": [0.28, 8.64, 10.12], "Al18": [4.34, 3.21, 1.13], "Al19": [1.11, 1.17, 5.49], "Al20": [1.08, 3.37, 8.15], "Al21": [9.32, 8.65, 3.55], "Al22": [3.36, 9.65, 9.55], "Al23": [10.14, 5.83, 8.77], "Al24": [3.46, 7.29, 4.1], "Al25": [6.49, 0.38, 4.96], "Al26": [2.28, 7.64, 0.85], "Al27": [2.99, 8.5, 6.92], "Al28": [2.62, 1.19, 8.22], "Hf29": [7.99, 7.47, 10.2], "Hf30": [9.93, 8.75, 7.07], "Hf31": [6.82, 5.94, 7.63], "Hf32": [9.13, 1.92, 3.62], "Hf33": [6.51, 9.34, 7.4], "Hf34": [1.32, 2.82, 2.35], "Hf35": [6.52, 7.05, 4.59], "Hf36": [5.72, 0.67, 9.84], "Hf37": [5.57, 2.73, 7.17], "Hf38": [8.48, 2.88, 8.6], "Hf39": [5.12, 9.12, 1.51], "Hf40": [1.18, 5.87, 3.1], "Hf41": [9.1, 4.32, 5.71], "Hf42": [8.8, 5.41, 2.33], "O43": [9.84, 7.03, 2.91], "O44": [-0.4, 8.75, 5.03], "O45": [10.76, 5.18, 5.09], "O46": [4.16, 9.29, 8.01], "O47": [4.97, 4.94, 0.99], "O48": [6.89, 5.74, 3.03], "O49": [3.45, 5.52, 9.72], "O50": [10.42, 11.64, 10.9], "O51": [6.49, 10.65, 1.79], "O52": [8.18, 5.79, 0.59], "O53": [8.33, 10.14, 6.82], "O54": [2.52, 7.51, 2.63], "O55": [5.89, 7.5, 6.52], "O56": [1.64, 2.17, 9.41], "O57": [6.76, 1.24, 6.45], "O58": [10.59, 6.75, 7.27], "O59": [5.05, 4.78, 7.62], "O60": [10.23, 1.65, 1.87], "O61": [4.64, 5.96, 4.13], "O62": [2.31, 4.28, 3.22], "O63": [3.49, 8.68, 5.24], "O64": [6.07, 6.77, 9.51], "O65": [2.81, 6.82, 7.22], "O66": [4.97, 3.37, 2.82], "O67": [10.62, 11.42, 5.97], "O68": [7.7, 8.43, 4.06], "O69": [5.77, 10.23, 5.6], "O70": [8.99, 0.97, 8.14], "O71": [7.84, 5.96, 5.76], "O72": [7.95, 7.96, 8.06], "O73": [8.13, 0.37, 4.42], "O74": [9.1, 2.97, 10.39], "O75": [4.14, 7.57, 0.55], "O76": [10.39, 9.83, 8.73], "O77": [0.83, 8.78, 0.91], "O78": [2.26, -0.05, 4.84], "O79": [2.14, 8.4, 9.92], "O80": [8.38, 5.52, 8.87], "O81": [8.55, 3.84, 3.77], "O82": [9.14, 2.3, 5.74], "O83": [1.06, 10.2, 3.36], "O84": [5.16, 8.28, 3.45], "O85": [6.88, 8.38, 0.8], "O86": [0.81, 4.68, 9.48], "O87": [9.29, 9.92, 2.24], "O88": [1.63, 1.9, 6.98], "O89": [1.64, 6.0, 0.91], "O90": [4.33, 1.43, 8.38], "O91": [7.76, 1.75, 1.97], "O92": [5.18, 1.71, 0.68], "O93": [10.57, 4.48, 2.12], "O94": [4.48, 10.43, 10.74], "O95": [1.75, 0.12, 1.15], "O96": [4.0, 10.35, 2.89], "O97": [7.82, 0.41, 10.65], "O98": [10.08, 7.26, 9.83], "O99": [0.55, 2.11, 4.11], "O100": [2.31, 11.07, 9.36], "O101": [10.04, 3.94, 7.63], "O102": [2.12, 4.47, 7.22], "O103": [8.93, 9.39, 10.57], "O104": [7.35, 3.9, 7.08], "O105": [2.63, 3.32, 0.68], "O106": [5.53, 1.03, 3.66], "O107": [4.38, 2.61, 5.63], "O108": [2.01, 6.57, 4.81], "O109": [2.95, 1.66, 2.95], "O110": [6.58, 10.49, 9.0], "O111": [6.56, 2.34, 9.05], "O112": [1.36, 9.09, 6.71], "Ag113": [0.27, 0.77, 8.86]}}, "gap_in_hse06_ev": 5.74, "gap_in_r2scan_ev": 4.64, "levels": [{"charges": "+3/+2", "above_valence_edge_in_hse06_ev": 0.39, "below_conduction_edge_in_hse06_ev": 5.35, "above_valence_edge_in_r2scan_ev": -0.11}, {"charges": "+2/+1", "above_valence_edge_in_hse06_ev": 1.36, "below_conduction_edge_in_hse06_ev": 4.38, "above_valence_edge_in_r2scan_ev": 0.77}, {"charges": "+1/0", "above_valence_edge_in_hse06_ev": 4.83, "below_conduction_edge_in_hse06_ev": 0.91, "above_valence_edge_in_r2scan_ev": 4.0}, {"charges": "0/−1", "above_valence_edge_in_hse06_ev": 4.13, "below_conduction_edge_in_hse06_ev": 1.61, "above_valence_edge_in_r2scan_ev": 3.31}, {"charges": "+1/−1", "above_valence_edge_in_hse06_ev": 4.48, "below_conduction_edge_in_hse06_ev": 1.26, "above_valence_edge_in_r2scan_ev": 3.65}], "vertical_levels": [{"from_charge": "+3", "to_charge": "+2", "above_valence_edge_in_hse06_ev": 1.73, "below_conduction_edge_in_hse06_ev": 4.01}, {"from_charge": "+2", "to_charge": "+3", "above_valence_edge_in_hse06_ev": -0.59, "below_conduction_edge_in_hse06_ev": 6.33, "notes_on_hse06": ["Here it lies within the valence band."]}, {"from_charge": "+2", "to_charge": "+1", "above_valence_edge_in_hse06_ev": 2.88, "below_conduction_edge_in_hse06_ev": 2.86}, {"from_charge": "+1", "to_charge": "+2", "above_valence_edge_in_hse06_ev": -0.17, "below_conduction_edge_in_hse06_ev": 5.91, "notes_on_hse06": ["Here it lies within the valence band."]}, {"from_charge": "0", "to_charge": "+1", "above_valence_edge_in_hse06_ev": 2.95, "below_conduction_edge_in_hse06_ev": 2.79}, {"from_charge": "0", "to_charge": "−1", "above_valence_edge_in_hse06_ev": 5.55, "below_conduction_edge_in_hse06_ev": 0.19}, {"from_charge": "−1", "to_charge": "0", "above_valence_edge_in_hse06_ev": 2.66, "below_conduction_edge_in_hse06_ev": 3.08}], "u_by_charge_in_hse06_ev": {"+2": 0.97, "+1": 3.47, "0": -0.7}, "states_in_hse06": [{"charge": "+3", "unpaired_electrons": 0, "carriers": "on or beside the defect", "lowest_of_the_charges_tried_at_fermi_levels": "below 0.39 eV", "formation_energy_in_r2scan_ev": -0.69, "correction_included_in_hse06_ev": 1.93, "bonds_of_the_added_Ag": "O at 1.93, O at 2.00, O at 2.04, O at 2.09, O at 2.43 Å", "other_minima": [{"uncorrected_energy_over_this_in_hse06_ev": -0.05, "unpaired_electrons": 2, "carriers": "some trapped elsewhere in the film"}], "unpaired_electrons_tried_in_either_method": [0, 2], "starts": {"HSE06": 2, "r²SCAN": 21}, "largest_force_ev_per_angstrom": 0.034, "relaxed_positions_of_atoms_that_moved_over_0.15_angstrom": {"Al2": [2.63, 11.28, 2.86], "Al3": [4.27, 10.05, 4.78], "Al4": [9.09, 11.07, 9.62], "Al7": [0.29, 10.5, 1.8], "Al11": [8.57, 0.62, 6.37], "Al17": [0.24, 8.78, 10.23], "Al19": [0.42, 1.71, 5.66], "Al20": [1.11, 3.42, 8.32], "Al25": [6.56, 0.28, 4.83], "Al28": [3.36, 1.14, 6.55], "Hf30": [9.81, 8.63, 7.07], "Hf36": [5.55, 0.67, 9.68], "Hf38": [8.51, 3.08, 8.73], "O45": [10.85, 5.04, 5.11], "O56": [1.36, 2.26, 9.52], "O57": [6.8, 1.27, 6.27], "O60": [10.12, 1.22, 1.9], "O63": [3.57, 8.56, 5.29], "O67": [10.73, 11.42, 6.15], "O74": [9.04, 3.04, 10.54], "O75": [4.08, 7.69, 0.44], "O77": [0.84, 8.93, 1.0], "O78": [3.04, -0.12, 5.39], "O80": [8.47, 5.41, 8.81], "O82": [9.3, 2.24, 5.71], "O83": [1.21, 10.42, 3.52], "O84": [5.1, 8.06, 3.29], "O86": [0.83, 4.83, 9.46], "O88": [1.67, 1.66, 6.91], "O90": [4.41, 1.26, 8.0], "O98": [10.03, 7.45, 9.7], "O99": [0.49, 2.03, 3.99], "O101": [10.12, 3.74, 7.56], "O102": [2.18, 4.33, 7.23], "O107": [4.24, 2.42, 5.66], "Ag113": [0.93, -0.15, 7.66]}}, {"charge": "+2", "unpaired_electrons": 1, "carriers": "on or beside the defect", "lowest_of_the_charges_tried_at_fermi_levels": "above 0.39 eV and below 1.36 eV", "formation_energy_in_r2scan_ev": -0.8, "correction_included_in_hse06_ev": 1.01, "bonds_of_the_added_Ag": "O at 2.01, O at 2.13, O at 2.20, O at 2.31, O at 2.39 Å", "atoms_with_most_spin": [{"atom": "Ag113", "spin": 0.5}, {"atom": "O100", "spin": 0.17, "from_the_added_atom_angstrom": 2.0, "bonds": "Al at 1.75, Al at 1.78, Ag at 2.01 Å"}, {"atom": "O67", "spin": 0.1, "from_the_added_atom_angstrom": 2.1, "bonds": "Al at 1.80, Al at 1.82, Al at 2.05, Ag at 2.13 Å"}], "unpaired_electrons_tried_in_either_method": [1], "starts": {"HSE06": 1, "r²SCAN": 17}, "largest_force_ev_per_angstrom": 0.016, "relaxed_positions_of_atoms_that_moved_over_0.15_angstrom": {"Al2": [2.63, 11.28, 2.85], "Al3": [4.25, 10.12, 4.81], "Al7": [0.29, 10.5, 1.78], "Al11": [8.63, 0.61, 6.34], "Al17": [0.23, 8.74, 10.22], "Al19": [0.43, 1.68, 5.62], "Al22": [3.39, 9.55, 9.68], "Al25": [6.56, 0.3, 4.85], "Al28": [3.3, 1.26, 6.58], "Hf30": [9.8, 8.65, 7.08], "Hf36": [5.55, 0.68, 9.67], "Hf37": [5.73, 2.78, 7.15], "Hf38": [8.54, 3.03, 8.71], "O56": [1.3, 2.23, 9.47], "O57": [6.83, 1.29, 6.28], "O60": [10.1, 1.21, 1.89], "O74": [9.03, 3.02, 10.52], "O75": [4.08, 7.71, 0.43], "O77": [0.85, 8.93, 0.99], "O78": [3.05, -0.03, 5.42], "O82": [9.32, 2.27, 5.72], "O83": [1.22, 10.41, 3.5], "O84": [5.09, 8.04, 3.28], "O90": [4.39, 1.33, 8.01], "O96": [4.03, 10.31, 3.05], "O99": [0.48, 2.05, 3.95], "O100": [2.35, 10.99, 9.5], "O107": [4.27, 2.47, 5.66], "Ag113": [1.02, -0.18, 7.66]}}, {"charge": "+1", "unpaired_electrons": 0, "carriers": "on or beside the defect", "lowest_of_the_charges_tried_at_fermi_levels": "above 1.36 eV and below 4.48 eV", "formation_energy_in_r2scan_ev": -0.03, "correction_included_in_hse06_ev": 0.38, "bonds_of_the_added_Ag": "O at 2.23, O at 2.33, O at 2.36, O at 2.51, O at 2.56, Al at 2.82 Å", "other_minima": [{"uncorrected_energy_over_this_in_hse06_ev": 0.2, "unpaired_electrons": 0}], "unpaired_electrons_tried_in_either_method": [0, 2], "starts": {"HSE06": 2, "r²SCAN": 17}, "largest_force_ev_per_angstrom": 0.025, "relaxed_positions_of_atoms_that_moved_over_0.15_angstrom": {"Al1": [0.8, 9.91, 5.12], "Al2": [2.66, 11.26, 2.86], "Al3": [4.22, 10.12, 4.82], "Al7": [0.33, 10.44, 1.71], "Al13": [8.72, 1.57, 0.63], "Al15": [1.51, 0.7, 10.24], "Al17": [0.24, 8.84, 10.26], "Al19": [0.38, 1.59, 5.58], "Al22": [3.55, 9.49, 9.79], "Al28": [3.18, 1.41, 6.44], "Hf30": [9.77, 8.66, 7.06], "Hf32": [9.02, 1.93, 3.48], "Hf34": [1.32, 2.72, 2.19], "Hf36": [5.03, 0.72, 9.54], "Hf37": [5.68, 2.83, 7.1], "Hf39": [5.3, 9.08, 1.68], "O46": [4.16, 9.11, 8.13], "O50": [10.79, 11.21, 10.65], "O51": [6.61, 10.65, 1.92], "O56": [1.22, 2.15, 9.43], "O57": [6.82, 1.35, 6.24], "O60": [10.04, 1.24, 1.75], "O61": [4.64, 5.81, 4.25], "O62": [2.27, 4.13, 3.14], "O74": [8.94, 3.09, 10.45], "O75": [4.09, 7.7, 0.42], "O76": [10.32, 9.79, 8.6], "O77": [0.84, 8.78, 1.13], "O78": [3.03, 0.03, 5.35], "O79": [2.05, 8.57, 10.0], "O82": [9.29, 2.26, 5.7], "O83": [1.23, 10.4, 3.47], "O84": [5.08, 7.99, 3.34], "O88": [1.55, 2.0, 6.74], "O90": [4.2, 1.58, 7.87], "O91": [7.59, 1.96, 1.94], "O92": [5.07, 1.7, 0.56], "O93": [10.5, 4.3, 2.09], "O94": [4.71, 10.34, 10.93], "O95": [1.76, 0.29, 1.09], "O96": [4.06, 10.29, 3.05], "O97": [8.05, 0.4, 10.7], "O99": [0.44, 1.97, 3.89], "O100": [3.02, 11.25, 9.6], "O107": [4.23, 2.57, 5.56], "O110": [6.29, 10.72, 8.84], "O111": [6.41, 2.3, 8.92], "Ag113": [1.39, -0.36, 7.72]}}, {"charge": "0", "unpaired_electrons": 1, "carriers": "on or beside the defect", "formation_energy_in_r2scan_ev": 3.97, "bonds_of_the_added_Ag": "O at 2.41, O at 2.42, O at 2.42, O at 2.54, Al at 2.60 Å", "atoms_with_most_spin": [{"atom": "Ag113", "spin": 0.27}, {"atom": "Al28", "spin": 0.25, "from_the_added_atom_angstrom": 2.6, "bonds": "O at 1.80, O at 1.84, O at 1.84, O at 1.99, Ag at 2.60 Å"}], "unpaired_electrons_tried_in_either_method": [1], "starts": {"HSE06": 1, "r²SCAN": 18}, "largest_force_ev_per_angstrom": 0.023, "relaxed_positions_of_atoms_that_moved_over_0.15_angstrom": {"Al1": [0.79, 9.84, 5.14], "Al2": [2.63, 11.38, 3.01], "Al3": [4.39, 10.0, 4.48], "Al5": [4.18, 1.98, 3.95], "Al13": [8.64, 1.73, 0.62], "Al14": [5.22, 4.98, 2.85], "Al15": [1.47, 0.74, 10.33], "Al16": [6.07, 0.98, 1.91], "Al17": [0.3, 8.85, 10.23], "Al18": [4.1, 3.04, 1.35], "Al19": [0.42, 1.58, 5.55], "Al22": [3.54, 9.63, 9.69], "Al28": [3.16, 1.24, 6.44], "Hf30": [9.75, 8.66, 7.09], "Hf32": [9.02, 1.99, 3.48], "Hf33": [6.37, 9.41, 7.43], "Hf34": [1.2, 2.76, 2.12], "Hf36": [5.04, 0.77, 9.58], "Hf39": [5.3, 9.03, 1.62], "O44": [-0.58, 8.74, 5.01], "O47": [4.81, 4.8, 1.09], "O50": [10.87, 11.06, 10.67], "O51": [6.63, 10.62, 1.83], "O56": [1.0, 2.06, 9.36], "O57": [6.85, 1.37, 6.24], "O60": [10.01, 1.75, 1.69], "O62": [2.26, 4.17, 3.06], "O63": [3.34, 8.82, 5.27], "O66": [4.96, 3.27, 2.97], "O68": [7.62, 8.37, 3.86], "O74": [8.76, 3.22, 10.41], "O77": [0.84, 8.61, 1.11], "O78": [3.19, 0.34, 4.66], "O79": [2.16, 8.6, 10.04], "O82": [9.35, 2.29, 5.68], "O83": [1.23, 10.31, 3.49], "O84": [5.05, 8.36, 3.62], "O85": [7.07, 8.33, 0.89], "O88": [1.59, 2.1, 6.67], "O90": [4.2, 1.59, 7.92], "O91": [7.54, 1.92, 1.98], "O92": [5.03, 1.64, 0.61], "O94": [4.82, 10.17, 10.81], "O95": [1.58, 0.3, 1.22], "O96": [4.0, 10.33, 2.74], "O97": [8.18, 0.46, 10.73], "O98": [10.15, 7.4, 9.79], "O99": [0.52, 1.88, 3.85], "O100": [3.08, 11.38, 9.82], "O105": [2.52, 3.24, 0.51], "O106": [5.55, 0.89, 3.59], "O107": [4.24, 2.48, 5.61], "O109": [3.06, 1.77, 2.58], "O110": [6.3, 10.79, 8.81], "O111": [6.41, 2.3, 8.92], "O112": [1.22, 8.95, 6.63], "Ag113": [1.51, -0.35, 7.66]}}, {"charge": "−1", "unpaired_electrons": 0, "carriers": "on or beside the defect", "lowest_of_the_charges_tried_at_fermi_levels": "above 4.48 eV", "formation_energy_in_r2scan_ev": 7.28, "correction_included_in_hse06_ev": -0.22, "bonds_of_the_added_Ag": "O at 2.38, O at 2.42, Al at 2.44, O at 2.54, Al at 2.71, Al at 2.79 Å", "unpaired_electrons_tried_in_either_method": [0], "starts": {"HSE06": 1, "r²SCAN": 20}, "largest_force_ev_per_angstrom": 0.036, "relaxed_positions_of_atoms_that_moved_over_0.15_angstrom": {"Al1": [0.76, 9.83, 5.07], "Al2": [2.64, 11.33, 2.95], "Al3": [4.37, 9.99, 4.4], "Al4": [9.41, 11.02, 9.58], "Al5": [4.09, 1.83, 4.03], "Al8": [8.07, 9.94, 0.95], "Al12": [4.8, 6.2, 10.75], "Al13": [8.63, 1.75, 0.63], "Al14": [5.21, 4.92, 2.91], "Al15": [1.48, 0.77, 10.31], "Al17": [0.35, 8.85, 10.19], "Al18": [4.06, 3.01, 1.46], "Al19": [0.45, 1.57, 5.57], "Al21": [9.24, 8.59, 3.42], "Al22": [3.54, 9.73, 9.59], "Al28": [3.08, 1.3, 6.88], "Hf30": [9.73, 8.66, 7.04], "Hf32": [9.02, 1.99, 3.51], "Hf33": [6.31, 9.42, 7.42], "Hf34": [1.18, 2.73, 2.11], "Hf36": [5.05, 0.82, 9.68], "Hf39": [5.31, 8.99, 1.56], "Hf41": [9.12, 4.45, 5.78], "O44": [-0.66, 8.77, 4.97], "O46": [4.25, 9.07, 8.07], "O47": [4.81, 4.74, 1.16], "O50": [10.91, 11.03, 10.62], "O56": [0.95, 2.08, 9.38], "O57": [6.86, 1.39, 6.26], "O60": [9.99, 1.78, 1.7], "O62": [2.25, 4.15, 3.05], "O63": [3.36, 8.8, 5.25], "O64": [6.11, 6.63, 9.64], "O66": [4.9, 3.22, 3.11], "O68": [7.61, 8.34, 3.79], "O72": [7.82, 8.06, 8.11], "O74": [8.75, 3.25, 10.42], "O75": [4.22, 7.42, 0.69], "O76": [10.41, 9.8, 8.54], "O77": [0.83, 8.59, 1.07], "O78": [3.15, 0.2, 4.44], "O79": [2.22, 8.63, 10.04], "O80": [8.43, 5.69, 8.86], "O82": [9.37, 2.29, 5.71], "O83": [1.2, 10.26, 3.43], "O84": [5.05, 8.34, 3.59], "O85": [7.12, 8.32, 0.88], "O88": [1.53, 2.21, 6.71], "O90": [4.12, 1.93, 8.22], "O91": [7.54, 1.92, 2.01], "O94": [4.91, 10.06, 10.7], "O95": [1.51, 0.33, 1.21], "O96": [3.99, 10.26, 2.58], "O97": [8.22, 0.48, 10.7], "O98": [10.17, 7.41, 9.8], "O99": [0.52, 1.88, 3.87], "O100": [3.2, 11.48, 10.03], "O103": [8.91, 9.46, 10.42], "O105": [2.51, 3.23, 0.53], "O106": [5.54, 0.83, 3.61], "O107": [4.2, 2.23, 5.75], "O109": [3.05, 1.76, 2.55], "O110": [6.17, 10.92, 8.68], "O112": [1.18, 8.85, 6.51], "Ag113": [1.56, -0.49, 7.56]}}]}